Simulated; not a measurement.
{"formula": "IOF3", "space_group": "P2_12_12_1", "property": "band gap", "method": {"name": "HSE06, without phonons or spin–orbit coupling, but for the values that name the coupling", "program": "dft"}, "notes": ["HSE06's band edges were sought on its k-mesh, at points where the ground state's bands lie at or near their edges, and where its own levels pointed to a narrower gap. So a place that symmetry doesn't fix is usually taken from those bands, and is only rough.", "The change that spin–orbit coupling makes to the gap is from HSE06 made self-consistent with it.", "Coordinates of k are in the reciprocal axes of the conventional cell."], "caution": "The crystal's structure or ground state is in some doubt; see the notes after the results.", "values": {"band_gap_eV": 4.85, "gap_type": "indirect", "valence_top_at": "Γ", "conduction_bottom_at": "near k = (0.22, 0, 0)", "least_direct_gap_eV": 4.93, "least_direct_gap_at": "near k = (0.17, 0, 0)", "band_gap_with_spin_orbit_eV": 4.51, "least_direct_gap_with_spin_orbit_eV": 4.58}, "structure": {"cell": {"a": 4.954, "b": 5.37, "c": 11.132}, "sites": [["I", "4a", 0.1563, 0.0667, 0.0903], ["O", "4a", 0.1854, 0.6578, 0.5315], ["F", "4a", 0.0335, 0.2813, 0.2197], ["F", "4a", 0.038, 0.0081, 0.6839], ["F", "4a", 0.1787, 0.1222, 0.4611]], "relaxed_in": "r²SCAN+rVV10", "starting_structure": "a calculated one from the Materials Project"}, "ground_state": {"method": "r²SCAN+rVV10", "program": "dft", "energy_above_hull_meV_per_atom": 6, "band_gap_eV": 3.97, "band_gap_with_spin_orbit_eV": 3.65, "magnetic_order": "none"}, "notes_on_the_results": {"notes": ["At their nearest, the two edges' k-points lie 0.28 Å⁻¹ apart.", "The remaining notes are on the crystal's structure and ground state.", "Learned potentials relaxed some other structures of this formula and put them higher, and DFT didn't calculate them, so one may still be lower."], "on_the_method": {"known_error": "In our tests on crystals other than halides to which it gave 4 to 6 eV, HSE06 missed 14 measured band gaps by 0.4 eV on average, nearly always too narrow, and 28 edges of absorption by as much, either way."}}, "run_times": {"this_property": ["HSE06 single point with band energies, 2 runs (20 atoms, 18 k-points): 31 s (bands at 3 k-points) and 35 s (bands at 8 k-points) on 16 vCPUs (AMD EPYC).", "HSE06+SOC single point with band energies (20 atoms, 18 k-points, bands at 3 k-points): 2.3 min on 32 vCPUs (AMD EPYC).", "Together these used 92 vCPU-minutes."]}}